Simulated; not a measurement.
{"formula": "FeHC5O4", "space_group": "C2/m", "property": "surface energy and work function", "of": {"face": "(2 0 -1)", "termination": "O, with O at 0.10 Å and Fe2H2C10O4 at 0.86 Å beneath it as cut"}, "method": {"name": "r²SCAN on a slab", "program": "dft", "known_error": "In our r²SCAN tests on four faces of Fe and Ni, work functions were 0.25 to 1.0 eV too low, and Fe's mean surface energy matched measurement; other magnets' are untested."}, "notes": ["The slab was started in the crystal's magnetic order, and no other was tried at the face.", "The surface stress is rough: in our test on one face of a metal, it went from 0.8 to 1.9 N/m with the mesh and the thickness.", "The moments are sizes, for each element's outermost atoms, however deep those lie. Each is within a sphere whose radius is about 0.4 of its atom's shortest bond, so a change in that bond at the face changes the value by that alone.", "The cut breaks 5.4 Fe–O (2.16 to 2.27 Å) bonds per nm², for the two new faces together.", "The slab is bare and stoichiometric. A learned potential (PET-OMat) chose its cut and starting positions, from which r²SCAN relaxed it. A reconstruction may have been missed, and no other thickness was tried.", "The remaining notes are on the crystal's structure and ground state.", "Without a U, r²SCAN can turn an insulating oxide or halide with moments into a metal.", "r²SCAN can give a metal moments that are too large, or that the real one lacks, and can choose the wrong order."], "caution": "Some of these results are doubtful; see the notes after them.", "structure": {"cell": {"a": 6.183, "b": 17.401, "c": 4.611, "beta": 116.25}, "sites": [["Fe", "4g", 0, 0.2092, 0], ["H", "4i", 0.1908, 0, 0.4371], ["C", "4i", 0.3288, 0, 0.6844], ["C", "8j", 0.0893, 0.4297, 0.1618], ["C", "8j", 0.2122, 0.3603, 0.3504], ["O", "8j", 0.201, 0.135, 0.347], ["O", "8j", 0.2384, 0.3004, 0.2065]], "relaxed_in": "r²SCAN", "starting_structure": "a measured one from the Crystallography Open Database", "slab": {"atoms": 176, "thickness_A": 12.0, "surface_cell": {"a": 9.67, "b": 15.51, "gamma": 98.2}}}, "values": {"surface_energy_J_per_m2": 0.13, "work_function_eV": 4.53, "tensile_surface_stress_averaged_over_directions_N_per_m": 0.7, "outer_atoms_move_out_from_slab_middle_A": {"O": -0.14}, "moment_within_spheres_of_topmost_atoms_μB": {"Fe": 3.39}, "their_moment_within_spheres_in_the_crystal_μB": {"Fe": 3.44}}, "ground_state": {"method": "r²SCAN", "program": "dft", "energy_above_hull_meV_per_atom": 166, "magnetic_order": "ferromagnetic", "kind_of_order_is_decided_in_this_method": false}, "notes_on_the_results": {"notes": ["The surface energy is so low that long-range dispersion forces, which r²SCAN lacks, may add much to it.", "The slab has a gap of 0.12 eV, at whose middle the Fermi level is taken.", "The atoms of so soft a crystal can stay where the learned potential left them, with forces under the limit, so the outer atoms' moves are unsure.", "The remaining notes are on the crystal's structure and ground state.", "A distortion to a lower symmetry strains the crystal by up to 0.2% and shifts atoms by up to 0.05 Å, which is averaged out in the structure that is given."]}, "run_times": {"this_property": ["The learned potential PET-OMat, first guess at the structure, which DFT may not use (44 atoms): 15 s on 4 vCPUs (AMD EPYC).", "The learned potential PET-OMat, screening and relaxations of candidate slabs, 4 runs: from 7 s (at most 96 atoms) to 18 min (at most 200 atoms, 8 faces) on 16 vCPUs (AMD EPYC), summing to 31 min.", "r²SCAN relaxation in a fixed cell, 2 runs (spin-polarised, cell with vacuum): 6.4 min (132 atoms, 16 k-points, 8 steps) and 11 min (176 atoms, 12 k-points, 7 steps) on 16 vCPUs (AMD EPYC).", "r²SCAN single point, 4 runs (spin-polarised): from 4.5 min (44 atoms, 480 k-points) to 10 min (44 atoms, 528 k-points) on 16 vCPUs (AMD EPYC), summing to 28 min.", "r²SCAN single point with band energies, 2 runs (bands at 14 k-points, spin-polarised, cell with vacuum): 8.2 min (132 atoms, 30 k-points) and 10 min (176 atoms, 24 k-points) on 16 vCPUs (AMD EPYC).", "Together these used 25 vCPU-hours.", "These runs were for 2 cuts of its faces together."]}}